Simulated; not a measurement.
{"formula": "Ca2Mg2CuP3", "space_group": "P6_3/mmc", "property": "lattice thermal conductivity", "of": {"temperature_K": 600}, "method": {"name": "the phonons' Boltzmann equation with three-phonon, four-phonon and isotope scattering, and wave-like tunnelling between branches, on forces from r²SCAN", "program": "The DFT code, phono3py 4.13 and FourPhonon 1.3, with our own scripts for the force constants", "known_error": "In our test of r²SCAN near 300 K on 44 crystals that are bonded in three dimensions, it lay typically 13% above single crystals' measured values and 50% above polycrystals', and one in ten was off by a factor of 2."}, "notes": ["The crystal is taken as perfectly ordered, and any mixing of its elements on one kind of site, as in a solid solution, would usually lower the conductivity, and greatly if their masses differ widely.", "The conductivity is a mean over directions, for the perfect lattice as it is at 0 K, whether or not that survives to this temperature.", "The force constants were fitted to the forces in 54 randomly displaced supercells, with Born charges found by perturbation theory with r²SCAN.", "The strongest bonds set the cubic forces' share, which says little of a loosely held atom.", "The carriers' medians are weighted by the heat that each mode carries, and that of the free path needn't be the product of the other two. These medians follow whichever modes still carry the heat, so more scattering can raise them.", "Branches are counted from the lowest at each wavevector.", "The phonons' mesh has 507 wavevectors, and a listed mode's share of the heat is that of all its equivalent wavevectors together. The modes nearest Γ also stand for the longer waves that the mesh misses, so their shares, and those of the lowest frequencies, depend on the mesh.", "Tunnelling between branches is in the conductivity, and is left out of the shares of the heat and of the medians.", "An element's sites are numbered in the order in which the structure lists them.", "Wavevectors q are in the reciprocal axes of the conventional cell."], "structure": {"cell": {"a": 4.142, "c": 21.77}, "sites": [["Ca", "4e", 0, 0, 0.1615], ["Mg", "4f", "1/3", "2/3", 0.543], ["Cu", "2c", "1/3", "2/3", 0.25], ["P", "2d", "1/3", "2/3", 0.75], ["P", "4f", "1/3", "2/3", 0.0796]], "relaxed_in": "r²SCAN", "starting_structure": "a calculated one, made by putting other elements into a structure from the Materials Project or the Crystallography Open Database and relaxing it with the learned potential PET-OMat"}, "values": {"conductivity_W_per_m_K": 2.6, "conductivity_by_axis_W_per_m_K": {"a": 3.0, "b": 3.0, "c": 1.9}, "isotopically_pure_conductivity_W_per_m_K": 2.6, "conductivity_in_100_nm_grains_W_per_m_K": 2.2, "conductivity_by_axis_within_one_100_nm_grain_W_per_m_K": {"a": 2.5, "b": 2.5, "c": 1.5}, "frequency_below_which_heat_is_carried_in_100_nm_grains_cm-1": {"50%": 98, "90%": 210}, "percent_of_heat_by_the_lowest_three_branches_in_100_nm_grains": 34, "lattice_thermal_diffusivity_mm2_per_s": 1.3, "isochoric_heat_capacity_MJ_per_m3_K": 2.0, "heat_carriers": {"median_free_path_nm": 8.3, "median_speed_km_per_s": 2.9, "median_lifetime_ps": 3.2, "percent_of_heat_capacity_that_carries_half_the_heat": 1.8}, "frequency_below_which_heat_is_carried_cm-1": {"50%": 86, "90%": 189}, "percent_of_heat_by_frequency_cm-1": {"0 to 50": 26, "50 to 75": 17, "75 to 100": 15, "100 to 125": 14, "125 to 150": 9, "150 to 175": 6, "175 to 200": 3, "200 to 225": 4, "225 to 250": 2, "over 250": 4}, "percent_of_heat_by_branch": {"1": 13, "2": 11, "3": 17, "4": 6, "5": 8, "6": 5, "7 to 48": 40}, "modes_that_carry_the_most_heat": [{"branch": 3, "at": "q = (1/13, 0, 0)", "equivalent_wavevectors": 6, "frequency_cm-1": 49, "speed_km_per_s": 6.6, "lifetime_ps": 9.8, "percent_of_heat": 5.5}, {"branch": 1, "at": "q = (1/13, 0, 1/3)", "equivalent_wavevectors": 12, "frequency_cm-1": 34, "speed_km_per_s": 3.7, "lifetime_ps": 15, "percent_of_heat": 4.3}, {"branch": 5, "at": "q = (1/13, 0, 1/3)", "equivalent_wavevectors": 12, "frequency_cm-1": 58, "speed_km_per_s": 6.2, "lifetime_ps": 5.2, "percent_of_heat": 4.2}, {"branch": 3, "at": "q = (0, 0, 1/3)", "equivalent_wavevectors": 2, "frequency_cm-1": 31, "speed_km_per_s": 5.9, "lifetime_ps": 36, "percent_of_heat": 4.1}, {"branch": 2, "at": "q = (1/13, 0, 1/3)", "equivalent_wavevectors": 12, "frequency_cm-1": 36, "speed_km_per_s": 3.9, "lifetime_ps": 9.8, "percent_of_heat": 3.1}, {"branch": 1, "at": "q = (1/13, 0, 0)", "equivalent_wavevectors": 6, "frequency_cm-1": 29, "speed_km_per_s": 4.0, "lifetime_ps": 10, "percent_of_heat": 2.1}, {"branch": 2, "at": "q = (1/13, 0, 0)", "equivalent_wavevectors": 6, "frequency_cm-1": 29, "speed_km_per_s": 3.9, "lifetime_ps": 10, "percent_of_heat": 2.0}, {"branch": 3, "at": "q = (1/13, 0, 1/3)", "equivalent_wavevectors": 12, "frequency_cm-1": 48, "speed_km_per_s": 3.5, "lifetime_ps": 9.2, "percent_of_heat": 1.6}], "heat_capacity_weighted_anharmonic_linewidth_percent_of_frequency": 3.0, "cubic_forces_at_classical_thermal_displacements_percent_of_harmonic": 26, "four_phonon_percent_of_heat_carrying_phonons_scattering": 11, "tunnelling_percent_of_conductivity": 10}, "ground_state": {"method": "r²SCAN", "program": "dft", "energy_above_hull_meV_per_atom": 15, "magnetic_order": "none"}, "notes_on_the_results": {"notes": ["The conductivity would be 13% higher without four-phonon scattering, and 1% lower in the relaxation-time approximation.", "Our own correction for the longest sound waves, which phono3py's mesh samples poorly, gives 10% of the conductivity.", "The grains' walls are taken to scatter every phonon. The conductivity in grains includes 0.26 W/(m K) of tunnelling, which was calculated again with the walls' scattering added to the modes' widths. The values by axis within one grain include tunnelling.", "Tunnelling isn't calculated again for the mean values without four-phonon scattering and with one isotope of each element, but is held at 0.26 W/(m K).", "By the fitted force constants, the lowest optical mode at Γ is 56 cm⁻¹, moving the atoms mostly perpendicular to c, with 48% of its kinetic energy on Cu, 28% on Ca and 22% on P (19% on P1); and the lowest mode of the waves that double the cell, at A, is 31 cm⁻¹, moving the atoms mostly perpendicular to c, with 32% of its kinetic energy on P (21% on P2 and 11% on P1), 28% on Ca, 24% on Cu and 16% on Mg. Under 40 cm⁻¹ the fit can be off by tens of cm⁻¹, and can hide a weak instability. A mode can be low because its atoms are heavy, so these shares needn't show which atom is held most loosely.", "A separate calculation of its harmonic spectrum, by frozen waves, found no imaginary mode at its own wavevectors.", "The remaining notes are on the crystal's structure and ground state.", "At its size, the gap in r²SCAN is typically 20 to 40% too narrow, by our tests, and can be under half the real one."]}, "run_times": {"this_property": ["Drawing of randomly displaced supercells: 1 s on 4 vCPUs (AMD EPYC).", "r²SCAN single point, 58 runs: from 10 s (48 atoms, 9 k-points) to 33 s (80 atoms, 12 k-points) on 16 vCPUs (AMD EPYC), summing to 14 min.", "r²SCAN DFPT permittivity and Born charges with their ground state (16 atoms, 98 k-points, 588-point k-mesh for the density and further k-points of its own for the field's response): 96 s on 16 vCPUs (AMD EPYC).", "phono3py and FourPhonon, phonon Boltzmann transport with three-phonon scattering and randomly sampled four-phonon processes, after a fit of force constants to given forces (16 atoms, 507 three-phonon q-points): 4.6 min on 16 vCPUs (AMD EPYC).", "Together these used 5.5 vCPU-hours."]}}